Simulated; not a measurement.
{"step": "Ir(CH3)F5* + H* → IrF5* + CH4*", "face": "IrAl(110)", "about": "Part of a network of reactions for the thermal atomic layer deposition of IrAl on itself. The slab was cut from the crystal at rev-vdW-DF2's lattice (a = 3.006 Å), and is 6.5 Å thick, with its lowest 50% of atoms held and Al and Ir outermost. In rev-vdW-DF2 it had the lowest surface energy, by only 1 to 3%, of 8 endings of 5 low-index faces that aren't polar, each in its smallest cell, at chemical potentials midway between those of the film's equilibria with its two neighbouring solids. In rev-vdW-DF2's tests of this slab with Cl, CO and an adatom, a finer k-mesh than the energies' moved an energy of adsorption by up to 0.04 eV (2.2%), a wider cell (where the site was the same) by 0.02 eV (1.0%), and more held layers by 0.08 eV (4.1%), where the percentages are of those energies' mean size.", "method": "Plane-wave PAW DFT in our DFT code. rev-vdW-DF2 made the structures and vibrations, from starts that learned potentials proposed, and r²SCAN+rVV10, optB88-vdW and RPBE are single points on those structures. optB88-vdW is close kin to rev-vdW-DF2, so their agreement shows little, and RPBE has no dispersion, so it binds large fragments too weakly. A star marks what is adsorbed. Each fragment is alone in its cell on a clean face, where a film that grows is crowded and rough. Energies are electronic, with no zero-point energy unless they say so. The slab is Al32Ir32, with its lowest 32 atoms held, in a cell of 1.02 nm² by 25 Å, with a dipole correction. Its k-mesh is 2×2 shifted for structures and 3×3 for energies, which are extrapolated from a Gaussian smearing of 0.2 eV. Each energy had a search for lower electronic states. rev-vdW-DF2's also tested for a magnet, and the other methods have spin only where it found one. Wavenumbers are with the slab held still, so by the reduced mass the stretch of a bond to one of its atoms is too low, by up to about half where that atom is much the lighter. Reactants and products are each at their lowest found, and apart, from runs that aren't among those timed here. Atoms count as bonded within 1.22 times the sum of their covalent radii plus 0.1 Å, and hollows of different stacking aren't told apart.", "search": "The learned potential PET-MAD began 36 scans and 80 guesses with the bonds half made, and refined the lowest, which it also tried at 24 other places. Another learned potential climbed from 32 copies of the lowest tops. DFT tried 1 of the lowest paths, and a lower one may exist. Moves between sites and conformers are taken to be faster than the step. One calculator jumped between all these structures, which is the likely cause of any warning on its trajectory's energy.", "known_errors": ["Against 15 barriers of small molecules on Ru, Rh, Ir and NiAl, derived from measurements (three are those of functionals that match molecular beams, one of them RPBE), the mean absolute error was 0.41 eV (46% of the mean size) in rev-vdW-DF2, 0.50 (55%) in r²SCAN+rVV10, 0.35 (39%) in optB88-vdW and 0.16 (18%) in RPBE. On average rev-vdW-DF2 put the 7 from the gas 0.56 eV (77%) too low, the 5 splittings on the surface 0.29 eV (31%) too low and the 3 recombinations 0.28 eV (22%) too high. In rev-vdW-DF2, 29 differences between them of over 0.2 eV (0.87 on average) were 58% off, and 86% had the right sign. So rev-vdW-DF2 missed our pass mark (0.2 eV and 25%, with differences under 50% off and 85% right in sign). RPBE met it. Trends between faces are barely tested. No measured case had a halogen, a precursor or a large ligand, or was on Mo or a silicide.", "In all 26 whole reactions that were checked against tabulated enthalpies (of metal halides, carbonyls and RuO₄), all four methods put the way from the gaseous precursor to the film too far uphill, by a mean 1.6 to 1.9 eV a molecule (47% to 57% of the mean size). Their spread doesn't show this error, and how it's shared among the steps is unknown.", "A random 162 steps were searched again on PET-MAD alone, about three times as hard and from another seed. In rev-vdW-DF2 its top was over 0.1 eV lower (about 14% of a typical barrier) in 24, and that much higher in 11. Only 10 of the lower ones were converged saddles that lead to the products, and those were at most 0.5 eV lower.", "As a test of the program alone, VASP made r²SCAN+rVV10 single points on the same structures for 1099 steps of smaller fragments without spin. Its barriers differed from our DFT code's by a mean 0.004 eV (0.6% of their mean size), and by at most 0.03."], "outcome": "On the lowest proposed path DFT couldn't converge this step's saddle, so the barrier is only an estimate, which may be too high or too low. The top is no stationary point: DFT relaxed it with its reacting coordinates held where PET-MAD's path was highest, and with springs on any other bond within the adsorbate that was about to part. ", "reaction_energy_eV": {"rev-vdW-DF2": -1.19, "r²SCAN+rVV10": -0.95, "optB88-vdW": -1.29, "RPBE": -1.05, "range": "0.34 eV, 30% of their mean size (0.34 eV without RPBE)", "signs": "agree"}, "in_rev-vdW-DF2": {"apart": {"Ir(CH3)F5*": "F to 1 Al (×2); F to 1 Ir", "H*": "H to 1 Ir", "IrF5*": "Ir to 1 Ir; F to 1 Al (×4)", "CH4*": "no bond to the slab"}, "at_the_top": {"bonds_to_the_slab_Å": {"F6–Al(s)": [1.82], "F7–Ir(s)": [2.26], "F9–Al(s)": [1.76]}, "own_bonds_Å": {"Ir1–F6": 2.07, "Ir1–F7": 1.99, "Ir1–F8": 1.88, "Ir1–F9": 2.24, "Ir1–F10": 1.88}, "bader_charge_e": -1.56, "bader_charges_e": {"Ir1": 1.71, "C2": -0.02, "F6": -0.8, "F7": -0.62, "F8": -0.52, "F9": -0.81, "F10": -0.52}, "work_function_eV": {"clean": 5.22, "with_it": 6.38}, "d_band_centre_of_the_bonded_atoms_when_clean_eV": -1.69, "moment_of_the_cell_μB": 2.15, "largest_move_of_a_slab_atom_Å": 0.25, "structure_Å": "Ir1 0.00 0.00 3.36; C2 -0.19 -3.18 3.88; H3 -0.12 -4.24 4.17; H4 -1.03 -2.72 4.42; H5 0.75 -2.68 4.14; F6 -1.51 -0.54 2.04; F7 1.26 -0.76 2.02; F8 1.44 0.39 4.51; F9 0.13 1.78 2.01; F10 -1.31 0.50 4.61; H11 -0.36 -3.11 2.80; Al(s) -1.61 -0.61 0.23; Ir(s) 1.03 -0.58 -0.22; Al(s) 0.17 1.91 0.25"}}, "run_times": ["a search for a fragment's poses with the learned potential PET-MAD (74 atoms): 600 s on 16 vCPUs (Intel Xeon).", "a search for a step's saddles with the learned potential PET-MAD (75 atoms): 2,812 s on 16 vCPUs (AMD EPYC).", "rev-vdW-DF2 search for a saddle and its ends in our DFT code, with the learned potential PET-MAD choosing the steps (75 atoms): 5,789 s on 16 vCPUs (AMD EPYC).", "rev-vdW-DF2 relaxation of a slab in our DFT code (64 atoms): 18 s on 16 vCPUs (AMD EPYC).", "rev-vdW-DF2 single point on a slab in our DFT code, with a search for lower electronic states, 3 runs (64 to 75 atoms): 13 to 369 s each on 16 vCPUs (AMD EPYC).", "r²SCAN+rVV10 single point on a slab in our DFT code, with a search for lower electronic states, 2 runs (64 to 75 atoms): 79 to 393 s each on 16 vCPUs (AMD EPYC).", "optB88-vdW single point on a slab in our DFT code, with a search for lower electronic states, 2 runs (64 to 75 atoms): 30 to 175 s each on 16 vCPUs (AMD EPYC).", "RPBE single point on a slab in our DFT code, with a search for lower electronic states, 2 runs (64 to 75 atoms): 19 to 166 s each on 16 vCPUs (AMD EPYC).", "searches for saddles and their ends with a learned potential, and not DFT (75 atoms): 26 s on one shared H100.", "rev-vdW-DF2 force constants of an adsorbate by finite differences in our DFT code, 2 runs (75 atoms): 541 to 666 s each on 16 vCPUs (AMD EPYC)."]}